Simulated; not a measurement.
{"material": "amorphous C₅₈H₂₃Si₁₃N₆ at 2.253 g/cm³", "nominal_atomic_percent": {"C": 58.0, "H": 23.0, "N": 6.0, "Si": 13.0}, "how_its_cells_were_made": "Learned potentials (NEPs) cooled 6 melts of about 118 atoms (starting temperature 4000 K) at 8.8 to 140 K/ps, at the stated density. Of several coolings of each, the amorphous one of lowest energy was annealed by the learned potential PET-MAD. The amorphous ones were 5 from NEP89. VASP, in r²SCAN+rVV10 without spin, then relaxed each glass's atoms at 0 K. Springs hindered gas molecules from forming while it was hot. The density is an input. So fast a quench leaves far more dangling bonds than a real film has, and the composition may really crystallise or unmix.", "remarks": ["Some of these results are doubtful; see the notes after them."], "cell": "Number 3 of 5. One cell's values scatter about the glass's.", "atoms_in_the_cell": {"C": 68, "H": 27, "N": 7, "Si": 15}, "structure": {"method": "A learned potential's quench, last relaxed in r²SCAN+rVV10 by our DFT code.", "cubic_cell_side_angstrom": 10.016, "positions_angstrom": {"C": [[3.65, 7.58, 0.46], [4.09, 0.96, 8.67], [8.58, 1.98, 4.51], [8.77, 6.64, 9.0], [1.46, 3.93, 5.69], [0.28, 0.19, 8.79], [3.56, 0.91, 9.97], [3.7, 2.75, 6.1], [9.46, 9.79, 7.73], [1.45, 9.45, 9.28], [2.31, 1.38, 4.62], [7.85, 4.26, 4.95], [6.0, 0.88, 2.84], [0.1, 6.32, 9.12], [4.26, 3.79, 0.13], [2.89, 4.09, 6.26], [8.32, 7.68, 8.11], [4.89, 2.65, 6.97], [2.88, 4.05, 3.07], [7.6, 9.85, 6.29], [4.61, 8.3, 9.62], [8.25, 0.42, 7.44], [6.73, 8.32, 3.5], [0.59, 7.63, 7.21], [8.66, 4.54, 3.82], [9.21, 3.53, 9.07], [5.14, 1.89, 8.04], [2.49, 6.82, 8.54], [1.15, 3.1, 0.56], [7.26, 7.31, 4.51], [1.71, 0.06, 4.33], [3.92, 9.9, 7.76], [0.82, 1.78, 0.52], [3.4, 0.16, 6.44], [5.91, 8.61, 7.47], [4.32, 1.48, 1.08], [5.13, 2.6, 0.62], [2.75, 6.68, 9.97], [9.98, 1.34, 9.46], [4.16, 9.88, 5.19], [6.49, 1.88, 8.68], [8.94, 2.17, 8.96], [4.44, 8.45, 8.07], [7.9, 2.85, 5.32], [6.33, 2.0, 0.04], [1.44, 7.51, 6.09], [8.72, 7.17, 4.75], [6.47, 6.32, 5.05], [1.06, 6.82, 8.24], [4.63, 0.75, 2.2], [3.73, 9.83, 2.76], [3.23, 0.18, 4.1], [3.35, 7.39, 7.61], [5.5, 9.7, 5.13], [7.83, 1.52, 8.24], [9.38, 8.35, 7.41], [0.3, 4.0, 9.84], [1.9, 5.72, 0.74], [1.5, 0.77, 1.36], [2.35, 0.08, 0.3], [6.28, 9.39, 6.32], [0.66, 5.34, 9.99], [6.93, 8.07, 8.25], [5.02, 6.53, 4.99], [2.76, 7.19, 6.26], [2.76, 1.53, 6.1], [6.4, 9.82, 3.92], [6.94, 5.09, 5.59]], "H": [[5.83, 7.91, 3.01], [4.15, 2.77, 5.09], [4.17, 4.03, 9.08], [4.66, 9.33, 10.0], [1.91, 1.69, 6.78], [1.34, 9.5, 5.18], [8.6, 4.24, 8.52], [2.77, 9.19, 0.73], [8.87, 6.52, 5.62], [6.12, 1.87, 3.31], [7.33, 2.51, 6.18], [2.05, 9.11, 8.45], [9.19, 2.74, 1.86], [2.83, 4.33, 7.34], [7.67, 3.89, 0.1], [1.0, 7.4, 5.1], [5.72, 3.24, 6.63], [0.96, 4.9, 5.55], [9.25, 8.09, 4.93], [2.18, 1.35, 2.0], [8.47, 1.3, 1.57], [2.56, 9.47, 6.4], [1.08, 8.55, 9.77], [6.39, 4.72, 6.44], [3.88, 3.66, 3.3], [0.81, 3.37, 6.37], [4.78, 7.54, 5.31]], "N": [[2.81, 5.51, 3.59], [1.65, 8.0, 2.53], [7.17, 4.65, 0.55], [7.28, 9.2, 0.86], [5.44, 5.38, 2.44], [8.64, 6.9, 1.84], [9.15, 9.48, 3.14]], "Si": [[9.44, 3.02, 3.27], [0.84, 9.56, 2.77], [4.44, 6.38, 3.22], [3.44, 5.7, 5.41], [1.42, 6.29, 2.57], [5.64, 4.39, 1.2], [6.41, 7.95, 10.0], [2.68, 4.02, 1.14], [8.16, 0.24, 4.5], [1.61, 3.02, 4.03], [3.38, 8.15, 2.24], [7.12, 0.86, 1.27], [8.05, 8.46, 2.23], [9.23, 6.11, 3.28], [7.75, 6.23, 0.51]]}}, "density": {"method": "It's an input.", "g_per_cm3": 2.25}, "pressure": {"method": "The static pressure at that density, in r²SCAN+rVV10 by our DFT code.", "known_error": "It was within 1.5 GPa of VASP's in 19 films. It depends on the quench, and isn't a prediction of a deposited film's stress.", "gpa": 4.4}, "thermal_conductivity": {"method": "Calculated by the harmonic theory of Allen and Feldman, in r²SCAN+rVV10 without spin, by our plane-wave PAW DFT code. That relaxed the cell's atoms again at its volume, to 0.003 eV/Å, and found its force constants by perturbation theory, at 500 eV and the k-point (¼, ¼, ¼). They were interpolated to 4×4×4 wavevectors. The long-ranged forces of the Born charges are left out in this cell, where the filled and empty levels at that k-point, which may be a defect's, lie within 0.5 eV, and the levels there are smeared by 0.05 eV. A mode's diffusivity sums its couplings to the others by the heat flux, and we gave that sum's delta function a Gaussian's standard deviation of 2.3 meV, which is four spacings of the lower half of the modes. The modes have Bose–Einstein statistics, and the structure is frozen at every temperature. Anharmonicity, the long free paths of sound waves, any electrons' heat and a film's interfaces are left out.", "known_error": "It failed its check, and can read far too low. For 17 films of silicon nitride, silicon and carbon at room temperature, it gave a median 0.7 of the measured value, and 0.4 to 1.0 for eight in ten. It told them apart no better than one constant does. Hydrogenated silicon came out at a third of the measured value, and a bulk diamond-like carbon at under a tenth. Three carbon films read 0.8 to 1.5 at room temperature, and 0.4 to 0.9 at 100 K.", "cautions": ["Some of these results are doubtful; see the notes after them."], "at_300_k_w_per_m_k": 1.08, "along_x_y_and_z_at_300_k_w_per_m_k": [1.24, 1.14, 0.877], "by_temperature_w_per_m_k": {"100 K": 0.381, "150 K": 0.617, "200 K": 0.812, "250 K": 0.965, "300 K": 1.08, "400 K": 1.25, "500 K": 1.36, "600 K": 1.42}, "notes_on_the_results": {"cautions": ["In this cell, halving or doubling the Gaussian changes the value at 100 K by 15%."]}}, "notes_on_the_results": {"remarks": ["1 of the 6 melts ended with crystallites or stacked layers, and is left out."]}, "run_times": ["r²SCAN+rVV10 relaxation, perturbation theory and Allen–Feldman sums in our DFT code (117 atoms): 476 s on 16 vCPUs (AMD EPYC)."]}